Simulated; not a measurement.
{"formula": "FeCo6", "space_group": "I4/mmm", "property": "Bader charges", "method": {"name": "r²SCAN, with Bader's analysis of the density", "program": "our DFT code", "known_error": "In our tests on over 100 crystals, our DFT code's and VASP's mean charges of an element differed by 0.01 e in the median, and by about 0.3 e at most, in perchlorates, where our DFT code's match a calculation with all the electrons."}, "notes": ["Sites are numbered by element in the order of the structure's list, and are given only where an element's atoms differ by 0.05 e or more.", "A Bader charge is not an oxidation state: in a salt it's usually smaller, and in an alloy it also counts how the atoms share the space.", "Our own script averages the atoms' charges, and gives any maximum of the density on a bond between two like atoms of a non-metal or metalloid to those atoms.", "Electrons between the atoms, as in an electride, count as an atom's unless the density has a maximum there.", "The remaining notes are on the crystal's structure and ground state.", "r²SCAN puts the magnetic metals Cr, Fe and Co too low in energy beside many of their compounds, so one that has been made can seem unstable, most of all where that element is among its competing phases.", "r²SCAN can give a metal moments that are too large, or that the real one lacks, and can choose the wrong order."], "values": {"mean_charges_e": {"Fe": 0.26, "Co": -0.04}, "charges_of_unlike_sites_e": {"Co1": 0.0, "Co2": 0.0, "Co3": -0.12}, "mean_basin_volumes_Å3": {"Fe": 10.7, "Co": 11.2}}, "structure": {"cell": {"a": 2.808, "c": 19.703}, "sites": [["Fe", "2a", 0, 0, 0], ["Co", "4e", 0, 0, 0.1444], ["Co", "4e", 0, 0, 0.2855], ["Co", "4e", 0, 0, 0.428]], "relaxed_in": "r²SCAN", "starting_structure": "a calculated one from the Alexandria database"}, "ground_state": {"method": "r²SCAN", "program": "our DFT code", "energy_above_hull_meV_per_atom": 3, "magnetic_order": "ferromagnetic"}, "run_times": {"this_property": ["Our DFT code, r²SCAN single point with Bader charges (7 atoms, 1,323 k-points, spin-polarised): 2.3 min on 4 vCPUs (Intel Xeon)."]}}